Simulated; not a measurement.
{"formula": "LaYCo2Si2", "space_group": "P4mm", "property": "orbital make-up of the electronic states", "method": {"name": "r²SCAN, with Löwdin's projections of the states", "program": "our DFT code", "known_error": "In our tests on 61 crystals, our DFT code and VASP agreed within 0.05 eV on a centre and 1 point on a share nine times in ten, but another choice of orbitals often changes a share by 10 to 60% of itself, and typically moves a centre by 0.1 eV, or by 0.3 for an early metal's d and 0.7 for a metal's p."}, "notes": ["Our DFT code projects the states on free atoms' orbitals, made orthogonal by Löwdin's method, and our own script averages over energy, so counts and shares are approximate.", "A shell's centre is the mean energy of the middle 80% of its filled states, over all its element's atoms, and its marks are the means around their 10% and 90% points. Its count includes its share of the bonds, so a formally empty shell has one too.", "Energies are from the Fermi level, and states are counted down to −12 eV, or −17 for La 5d, Y 4d and Si 3p. A shell may have gaps between its marks, so its centre is a mean and needn't be a level. Weight in a distant band can pull a mark far out, and the centre too.", "Densities of states are of both spins, and are converged to about 5%, except beside narrow peaks and in dips. Those at the Fermi level are averaged over about 0.1 eV, so beside a steep edge they take in its tail.", "The rest of the states lies in shells that aren't named, such as most elements' outer s, or in no orbital, as between the atoms. Most metals' empty p shells aren't projected on, so their neighbours' counts and shares take in part of that weight.", "The d shells of La and Y are wide enough to take in part of the neighbours' states, so their weight in the filled states and at the Fermi level can be too high.", "The f shell of La is empty in the free atom, so its count is mixed in from other states, and its weight in the filled states and at the Fermi level depends much on the projection.", "The remaining notes are on the crystal's structure and ground state.", "r²SCAN puts the magnetic metals Cr, Fe and Co too low in energy beside many of their compounds, so one that has been made can seem unstable, most of all where that element is among its competing phases.", "r²SCAN can give a metal moments that are too large, or that the real one lacks, and can choose the wrong order."], "caution": "The crystal's structure or ground state is in some doubt; see the notes after the results.", "values": {"filled_shells": {"La 5d": {"electrons_per_atom": 2.4, "centre_eV": -2.13, "lower_mark_eV": -6.6, "upper_mark_eV": -0.4}, "La 4f": {"electrons_per_atom": 0.2, "centre_eV": -1.74, "lower_mark_eV": -4.7, "upper_mark_eV": -0.3}, "Y 4d": {"electrons_per_atom": 2.2, "centre_eV": -2.31, "lower_mark_eV": -6.9, "upper_mark_eV": -0.4}, "Co 3d": {"electrons_per_atom": 7.9, "centre_eV": -2.13, "lower_mark_eV": -3.8, "upper_mark_eV": -0.9}, "Si 3p": {"electrons_per_atom": 3.0, "centre_eV": -3.13, "lower_mark_eV": -5.1, "upper_mark_eV": -1.0}}, "states_at_the_fermi_level_per_eV_per_atom": 0.36, "mean_states_per_eV_per_atom_in_ranges_from_the_fermi_level": {"−1.5 to 0 eV": 0.94, "−0.3 to 0 eV": 0.44, "0 to 0.3 eV": 0.37, "0 to 1.5 eV": 0.73}, "shares_at_the_fermi_level_percent": {"Co 3d": 32, "La 5d": 21, "Si 3p": 19, "Y 4d": 19, "La 4f": 2, "the rest": 8}, "states_at_the_fermi_level_per_eV_per_atom_of_its_element": {"La 5d": 0.45, "La 4f": 0.04, "Y 4d": 0.41, "Co 3d": 0.34, "Si 3p": 0.21}}, "structure": {"cell": {"a": 4.032, "c": 6.97}, "sites": [["La", "1a", 0, 0, 0], ["Y", "1b", 0.5, 0.5, 0.3839], ["Co", "2c", 0.5, 0, 0.674], ["Si", "1a", 0, 0, 0.5021], ["Si", "1b", 0.5, 0.5, 0.8408]], "relaxed_in": "r²SCAN", "starting_structure": "a calculated one from the Open Quantum Materials Database"}, "ground_state": {"method": "r²SCAN", "program": "our DFT code", "energy_above_hull_meV_per_atom": 13, "magnetic_order": "antiferromagnetic", "kind_of_order_is_decided_in_this_method": false}, "notes_on_the_results": {"notes": ["Within 1.5 eV of the Fermi level the density of states, per eV and atom and averaged over about 0.1 eV, is highest (1.76) at −1.40 eV. It stays above half of that from −2.03 to −1.07 eV, which reaches beyond those 1.5 eV. Within 1.5 eV of the Fermi level it is lowest (0.28) at +0.10 eV.", "The remaining notes are on the crystal's structure and ground state.", "The magnetic order is undecided, since the lowest states are too close to rank with confidence.", "In its magnetic order, a distortion strains the crystal by up to 1.0%, which is averaged out in the structure that is given."]}, "run_times": {"this_property": ["Our DFT code, r²SCAN single point with density of states (12 atoms, 210 k-points, 1,440-point k-mesh for the density of states, spin-polarised): 2.1 min on 16 vCPUs (AMD EPYC)."]}}